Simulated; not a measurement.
{"material": "amorphous Zr₀.₈Sr₀.₂O₁.₁N₀.₄₇ on GaN", "family": "amorphous insulators on GaN and silicon carbide", "design": {"channel": "GaN", "host": "Zr", "guest": "Sr", "share": 0.2, "nitrogen": 0.3}, "what": "one periodic stack of amorphous Zr₀.₈Sr₀.₂O₁.₁N₀.₄₇ and GaN(0001), with two interfaces", "formula": "Ga120Sr8Zr34H18N142O52", "method": "Quenched from the melt with the learned potential PET-MAD, and partly relaxed in r²SCAN with the channel's inner planes held. The barriers use this stack's line-up, HSE06 edges for the channel, and dielectric-dependent PBE0 edges for the vibrating glass. The channel is two mirrored halves, whose backs are capped with hydrogen and face each other across a gap.", "check_against_measurements": {"summary": "Barriers for holes were compared with 18 photoemission values from three groups, mostly of simple oxides on GaN. A change of insulator within one group's values was 0.63 eV off, against 1.03 eV for predicting no change, but among the metal oxides alone it was hardly better than predicting no change. Barriers for electrons failed the same check (1.6 eV off, no better than no change), and oxynitrides, the interface's own dipole and the other properties are unchecked.", "properties": {"barrier for holes": {"bar": "missed, with an error in a change of 0.63 eV, where 0.5 was allowed and predicting no change gives 1.03", "least_change_taken_as_resolved": "0.65 eV"}}, "failed": {"barrier for electrons": "an error in a change of 1.63 eV, against a bar of 0.50 and 1.60 for predicting no change"}}, "known_limit": "Against 12 measured cases on GaN and SiC, ten of this method's conduction edges were within about 0.8 eV, as often high as low. MgO's was about 3 eV too low, and that of an oxide of Al and Ti 1.5 eV too high. So a change in the barrier for electrons between insulators was no better than predicting none.", "caveats": ["By our own rule, a cell is partly crystallised if its cations' strongest Bragg peak is over half a perfect crystal's. Glassy ones have 0.15 to 0.4 of it, and some lie between.", "The hybrid's gaps of these glasses can miss those of real films by about 2 eV either way. Silica's is 9.9 eV against a measured 8.9 (Afanas'ev and Stesmans, 2000), and MgO's barriers on GaN are 2.3 eV for holes and 0.1 for electrons, against a measured 1.2 and 2.8 (Supardan and colleagues, 2019)."], "against_photoemission": "This very pair wasn't compared. In the check's ZrO₂ on GaN, the insulator's conduction edge over the channel's valence edge is 0.32 eV below one group's measured value, and the barrier for holes is 0.75 eV above one group's measured value. Nitrogen moves the valence edge, and this design may miss by another amount.", "quench_ps": 13.8, "partly_crystallised": false, "strongest_bragg_peak_of_the_cations": 0.245, "barriers_ev": {"electrons": 1.748, "holes": -0.894}, "r2scan_gap_at_one_k_point_ev": 1.162, "largest_force_left_ev_angstrom": 0.111, "structure_from_learned_potential": {"lattice_angstrom": [[9.567, 5.524, 0.0], [-9.567, 5.524, 0.0], [0.0, 0.0, 47.939]], "sites_fractional": [["Ga", 0.009, 0.5093, 0.5866], ["Ga", 0.1667, 0.8354, 0.5851], ["Ga", 0.0034, 0.0076, 0.5858], ["Ga", 0.1731, 0.3411, 0.5847], ["Ga", 0.3376, 0.6743, 0.5857], ["Ga", 0.3371, 0.1744, 0.5864], ["Ga", 0.5043, 0.5089, 0.5851], ["Ga", 0.6744, 0.8461, 0.5858], ["Ga", 0.5016, 0.0036, 0.5757], ["Ga", 0.6697, 0.3428, 0.5869], ["Ga", 0.8359, 0.6751, 0.5845], ["Ga", 0.8452, 0.1781, 0.5873], ["N", 0.1716, 0.6731, 0.5714], ["N", 0.3339, 0.0058, 0.572], ["N", 0.172, 0.1726, 0.5722], ["N", 0.3395, 0.5095, 0.572], ["N", 0.5048, 0.8378, 0.5709], ["N", 0.5026, 0.3398, 0.5723], ["N", 0.6694, 0.6752, 0.5718], ["N", 0.839, 0.0104, 0.5715], ["N", 0.6714, 0.1739, 0.5732], ["N", 0.8384, 0.5064, 0.5727], ["N", 0.003, 0.8401, 0.572], ["N", 0.0058, 0.3426, 0.5716], ["Ga", 0.1668, 0.6666, 0.5311], ["Ga", 0.3305, 0.0007, 0.5301], ["Ga", 0.1669, 0.1672, 0.5314], ["Ga", 0.3341, 0.5011, 0.5312], ["Ga", 0.5006, 0.8309, 0.5299], ["Ga", 0.5004, 0.3343, 0.5314], ["Ga", 0.6669, 0.6675, 0.5311], ["Ga", 0.8343, 0.0015, 0.5313], ["Ga", 0.6709, 0.1707, 0.5307], ["Ga", 0.8347, 0.5011, 0.5316], ["Ga", 1.0, 0.8343, 0.5312], ["Ga", 0.0008, 0.3347, 0.5313], ["N", 0.0, 0.5, 0.5177], ["N", 0.1667, 0.8333, 0.5177], ["N", 0.0, 0.0, 0.5177], ["N", 0.1667, 0.3333, 0.5177], ["N", 0.3333, 0.6667, 0.5177], ["N", 0.3333, 0.1667, 0.5177], ["N", 0.5, 0.5, 0.5177], ["N", 0.6667, 0.8333, 0.5177], ["N", 0.5, 0.0, 0.5177], ["N", 0.6667, 0.3333, 0.5177], ["N", 0.8333, 0.6667, 0.5177], ["N", 0.8333, 0.1667, 0.5177], ["Ga", 0.0, 0.5, 0.4769], ["Ga", 0.1667, 0.8333, 0.4769], ["Ga", 0.0, 0.0, 0.4769], ["Ga", 0.1667, 0.3333, 0.4769], ["Ga", 0.3333, 0.6667, 0.4769], ["Ga", 0.3333, 0.1667, 0.4769], ["Ga", 0.5, 0.5, 0.4769], ["Ga", 0.6667, 0.8333, 0.4769], ["Ga", 0.5, 0.0, 0.4769], ["Ga", 0.6667, 0.3333, 0.4769], ["Ga", 0.8333, 0.6667, 0.4769], ["Ga", 0.8333, 0.1667, 0.4769], ["N", 0.1667, 0.6667, 0.4636], ["N", 0.3333, 1.0, 0.4636], ["N", 0.1667, 0.1667, 0.4636], ["N", 0.3333, 0.5, 0.4636], ["N", 0.5, 0.8333, 0.4636], ["N", 0.5, 0.3333, 0.4636], ["N", 0.6667, 0.6667, 0.4636], ["N", 0.8333, 1.0, 0.4636], ["N", 0.6667, 0.1667, 0.4636], ["N", 0.8333, 0.5, 0.4636], ["N", 0.0, 0.8333, 0.4636], ["N", 1.0, 0.3333, 0.4636], ["Ga", 0.1667, 0.6667, 0.4227], ["Ga", 0.3333, 1.0, 0.4227], ["Ga", 0.1667, 0.1667, 0.4227], ["Ga", 0.3333, 0.5, 0.4227], ["Ga", 0.5, 0.8333, 0.4227], ["Ga", 0.5, 0.3333, 0.4227], ["Ga", 0.6667, 0.6667, 0.4227], ["Ga", 0.8333, 1.0, 0.4227], ["Ga", 0.6667, 0.1667, 0.4227], ["Ga", 0.8333, 0.5, 0.4227], ["Ga", 0.0, 0.8333, 0.4227], ["Ga", 1.0, 0.3333, 0.4227], ["N", 0.0, 0.5, 0.4094], ["N", 0.1667, 0.8333, 0.4094], ["N", 0.0, 0.0, 0.4094], ["N", 0.1667, 0.3333, 0.4094], ["N", 0.3333, 0.6667, 0.4094], ["N", 0.3333, 0.1667, 0.4094], ["N", 0.5, 0.5, 0.4094], ["N", 0.6667, 0.8333, 0.4094], ["N", 0.5, 0.0, 0.4094], ["N", 0.6667, 0.3333, 0.4094], ["N", 0.8333, 0.6667, 0.4094], ["N", 0.8333, 0.1667, 0.4094], ["Ga", 0.0, 0.5, 0.3686], ["Ga", 0.1667, 0.8333, 0.3686], ["Ga", 0.0, 0.0, 0.3686], ["Ga", 0.1667, 0.3333, 0.3686], ["Ga", 0.3333, 0.6667, 0.3686], ["Ga", 0.3333, 0.1667, 0.3686], ["Ga", 0.5, 0.5, 0.3686], ["Ga", 0.6667, 0.8333, 0.3686], ["Ga", 0.5, 0.0, 0.3686], ["Ga", 0.6667, 0.3333, 0.3686], ["Ga", 0.8333, 0.6667, 0.3686], ["Ga", 0.8333, 0.1667, 0.3686], ["N", 0.1667, 0.6667, 0.3552], ["N", 0.3333, 1.0, 0.3552], ["N", 0.1667, 0.1667, 0.3552], ["N", 0.3333, 0.5, 0.3552], ["N", 0.5, 0.8333, 0.3552], ["N", 0.5, 0.3333, 0.3552], ["N", 0.6667, 0.6667, 0.3552], ["N", 0.8333, 1.0, 0.3552], ["N", 0.6667, 0.1667, 0.3552], ["N", 0.8333, 0.5, 0.3552], ["N", 0.0, 0.8333, 0.3552], ["N", 1.0, 0.3333, 0.3552], ["H", 0.3333, 1.0, 0.3339], ["H", 0.1667, 0.1667, 0.3339], ["H", 0.3333, 0.5, 0.3339], ["H", 0.5, 0.8333, 0.3339], ["H", 0.6667, 0.6667, 0.3339], ["H", 0.6667, 0.1667, 0.3339], ["H", 0.8333, 0.5, 0.3339], ["H", 0.0, 0.8333, 0.3339], ["H", 1.0, 0.3333, 0.3339], ["Ga", 0.9906, 0.4993, 1.0], ["Ga", 0.1621, 0.8295, 0.9982], ["Ga", 0.9898, 0.9896, 0.0009], ["Ga", 0.1593, 0.3301, 0.9968], ["Ga", 0.3336, 0.6645, 0.0013], ["Ga", 0.328, 0.1627, 0.0073], ["Ga", 0.496, 0.501, 0.0074], ["Ga", 0.6667, 0.8343, 0.001], ["Ga", 0.4975, 0.9972, 0.0008], ["Ga", 0.6661, 0.3338, 0.0017], ["Ga", 0.8284, 0.6648, 0.999], ["Ga", 0.8267, 0.1659, 0.9964], ["N", 0.1645, 0.6643, 0.0126], ["N", 0.3299, 0.997, 0.0136], ["N", 0.1602, 0.1633, 0.0122], ["N", 0.3243, 0.4913, 0.0138], ["N", 0.4986, 0.8326, 0.0142], ["N", 0.4952, 0.3318, 0.0139], ["N", 0.6634, 0.6659, 0.0144], ["N", 0.8313, 0.0038, 0.0133], ["N", 0.6628, 0.165, 0.0135], ["N", 0.8274, 0.5008, 0.0146], ["N", 0.9965, 0.8276, 0.0135], ["N", 0.995, 0.3314, 0.0114], ["Ga", 0.1659, 0.6664, 0.0537], ["Ga", 0.3328, 0.9971, 0.055], ["Ga", 0.1637, 0.1667, 0.0545], ["Ga", 0.33, 0.4986, 0.055], ["Ga", 0.5002, 0.8333, 0.0546], ["Ga", 0.5013, 0.3333, 0.056], ["Ga", 0.6689, 0.6687, 0.0553], ["Ga", 0.8329, 0.0016, 0.054], ["Ga", 0.6673, 0.1659, 0.054], ["Ga", 0.8336, 0.501, 0.0546], ["Ga", 0.9998, 0.8321, 0.054], ["Ga", 0.9985, 0.3326, 0.0529], ["N", 0.0, 0.5, 0.0675], ["N", 0.1667, 0.8333, 0.0675], ["N", 0.0, 0.0, 0.0675], ["N", 0.1667, 0.3333, 0.0675], ["N", 0.3333, 0.6667, 0.0675], ["N", 0.3333, 0.1667, 0.0675], ["N", 0.5, 0.5, 0.0675], ["N", 0.6667, 0.8333, 0.0675], ["N", 0.5, 0.0, 0.0675], ["N", 0.6667, 0.3333, 0.0675], ["N", 0.8333, 0.6667, 0.0675], ["N", 0.8333, 0.1667, 0.0675], ["Ga", 0.0, 0.5, 0.1084], ["Ga", 0.1667, 0.8333, 0.1084], ["Ga", 0.0, 0.0, 0.1084], ["Ga", 0.1667, 0.3333, 0.1084], ["Ga", 0.3333, 0.6667, 0.1084], ["Ga", 0.3333, 0.1667, 0.1084], ["Ga", 0.5, 0.5, 0.1084], ["Ga", 0.6667, 0.8333, 0.1084], ["Ga", 0.5, 0.0, 0.1084], ["Ga", 0.6667, 0.3333, 0.1084], ["Ga", 0.8333, 0.6667, 0.1084], ["Ga", 0.8333, 0.1667, 0.1084], ["N", 0.1667, 0.6667, 0.1217], ["N", 0.3333, 1.0, 0.1217], ["N", 0.1667, 0.1667, 0.1217], ["N", 0.3333, 0.5, 0.1217], ["N", 0.5, 0.8333, 0.1217], ["N", 0.5, 0.3333, 0.1217], ["N", 0.6667, 0.6667, 0.1217], ["N", 0.8333, 1.0, 0.1217], ["N", 0.6667, 0.1667, 0.1217], ["N", 0.8333, 0.5, 0.1217], ["N", 0.0, 0.8333, 0.1217], ["N", 1.0, 0.3333, 0.1217], ["Ga", 0.1667, 0.6667, 0.1625], ["Ga", 0.3333, 1.0, 0.1625], ["Ga", 0.1667, 0.1667, 0.1625], ["Ga", 0.3333, 0.5, 0.1625], ["Ga", 0.5, 0.8333, 0.1625], ["Ga", 0.5, 0.3333, 0.1625], ["Ga", 0.6667, 0.6667, 0.1625], ["Ga", 0.8333, 1.0, 0.1625], ["Ga", 0.6667, 0.1667, 0.1625], ["Ga", 0.8333, 0.5, 0.1625], ["Ga", 0.0, 0.8333, 0.1625], ["Ga", 1.0, 0.3333, 0.1625], ["N", 0.0, 0.5, 0.1759], ["N", 0.1667, 0.8333, 0.1759], ["N", 0.0, 0.0, 0.1759], ["N", 0.1667, 0.3333, 0.1759], ["N", 0.3333, 0.6667, 0.1759], ["N", 0.3333, 0.1667, 0.1759], ["N", 0.5, 0.5, 0.1759], ["N", 0.6667, 0.8333, 0.1759], ["N", 0.5, 0.0, 0.1759], ["N", 0.6667, 0.3333, 0.1759], ["N", 0.8333, 0.6667, 0.1759], ["N", 0.8333, 0.1667, 0.1759], ["Ga", 0.0, 0.5, 0.2167], ["Ga", 0.1667, 0.8333, 0.2167], ["Ga", 0.0, 0.0, 0.2167], ["Ga", 0.1667, 0.3333, 0.2167], ["Ga", 0.3333, 0.6667, 0.2167], ["Ga", 0.3333, 0.1667, 0.2167], ["Ga", 0.5, 0.5, 0.2167], ["Ga", 0.6667, 0.8333, 0.2167], ["Ga", 0.5, 0.0, 0.2167], ["Ga", 0.6667, 0.3333, 0.2167], ["Ga", 0.8333, 0.6667, 0.2167], ["Ga", 0.8333, 0.1667, 0.2167], ["N", 0.1667, 0.6667, 0.2301], ["N", 0.3333, 1.0, 0.2301], ["N", 0.1667, 0.1667, 0.2301], ["N", 0.3333, 0.5, 0.2301], ["N", 0.5, 0.8333, 0.2301], ["N", 0.5, 0.3333, 0.2301], ["N", 0.6667, 0.6667, 0.2301], ["N", 0.8333, 1.0, 0.2301], ["N", 0.6667, 0.1667, 0.2301], ["N", 0.8333, 0.5, 0.2301], ["N", 0.0, 0.8333, 0.2301], ["N", 1.0, 0.3333, 0.2301], ["H", 0.3333, 1.0, 0.2513], ["H", 0.1667, 0.1667, 0.2513], ["H", 0.3333, 0.5, 0.2513], ["H", 0.5, 0.8333, 0.2513], ["H", 0.6667, 0.6667, 0.2513], ["H", 0.6667, 0.1667, 0.2513], ["H", 0.8333, 0.5, 0.2513], ["H", 0.0, 0.8333, 0.2513], ["H", 1.0, 0.3333, 0.2513], ["Zr", 0.1573, 0.9788, 0.7611], ["N", 0.6862, 0.8626, 0.625], ["O", 0.3253, 0.606, 0.855], ["Zr", 0.6503, 0.0857, 0.7614], ["N", 0.3445, 0.1642, 0.7881], ["O", 0.1174, 0.8288, 0.8948], ["O", 0.014, 0.6919, 0.6775], ["O", 0.3039, 0.8903, 0.8351], ["Sr", 0.1551, 0.5428, 0.9355], ["O", 0.3452, 0.3615, 0.6803], ["Zr", 0.8206, 0.5159, 0.9355], ["N", 0.3321, 0.7703, 0.9159], ["Zr", 0.0972, 0.124, 0.9376], ["O", 0.9743, 0.9673, 0.9629], ["Sr", 0.605, 0.1004, 0.6423], ["O", 0.962, 0.5106, 0.9627], ["Sr", 0.0655, 0.4109, 0.8613], ["O", 0.8862, 0.4452, 0.7892], ["N", 0.952, 0.0075, 0.9085], ["Zr", 0.4349, 0.0542, 0.705], ["O", 0.3486, 0.7131, 0.6232], ["N", 0.5018, 0.933, 0.7841], ["O", 0.9637, 0.5336, 0.9054], ["O", 0.3443, 0.9126, 0.6721], ["N", 0.0271, 0.53, 0.6269], ["O", 0.8089, 0.6646, 0.909], ["Zr", 0.2556, 0.2433, 0.7168], ["O", 0.5236, 0.2196, 0.6769], ["N", 0.2407, 0.0983, 0.9167], ["N", 0.2866, 0.0792, 0.724], ["O", 0.2205, 0.1294, 0.8543], ["O", 0.1704, 0.8361, 0.6232], ["Zr", 0.3261, 0.5504, 0.8167], ["Zr", 0.5642, 0.6163, 0.7575], ["Zr", 0.3385, 0.7654, 0.7592], ["O", 0.9481, 0.3572, 0.7253], ["O", 0.9695, 0.724, 0.7981], ["O", 0.6302, 0.8178, 0.911], ["Sr", 0.4473, 0.8434, 0.8703], ["N", 0.8627, 0.1955, 0.6266], ["Zr", 0.9118, 0.1749, 0.7093], ["O", 0.729, 0.7988, 0.7761], ["O", 0.6814, 0.5131, 0.673], ["O", 0.8018, 0.6609, 0.9614], ["Zr", 0.6154, 0.8612, 0.7064], ["Zr", 0.706, 0.3744, 0.7014], ["O", 0.8296, 0.1233, 0.7802], ["Zr", 0.9238, 0.6419, 0.8743], ["Zr", 0.2191, 0.7205, 0.6488], ["Zr", 0.3637, 0.5493, 0.6962], ["O", 0.186, 0.3622, 0.6226], ["N", 0.9699, 0.8514, 0.7402], ["Zr", 0.4299, 0.0462, 0.8075], ["Sr", 0.0355, 0.3545, 0.775], ["O", 0.0517, 0.6123, 0.8481], ["N", 0.6649, 0.3518, 0.6265], ["Zr", 0.2733, 0.9176, 0.9247], ["Zr", 0.4958, 0.8173, 0.9404], ["Zr", 0.0469, 0.363, 0.6458], ["Zr", 0.67, 0.7013, 0.6458], ["O", 0.7928, 0.167, 0.9584], ["Zr", 0.4931, 0.3469, 0.6471], ["Zr", 0.8696, 0.7392, 0.7065], ["Zr", 0.1995, 0.1769, 0.8145], ["Zr", 0.0841, 0.981, 0.881], ["N", 0.0598, 0.1652, 0.7346], ["N", 0.1799, 0.3469, 0.817], ["Zr", 0.1428, 0.7296, 0.8144], ["O", 0.5449, 0.1788, 0.8394], ["O", 0.006, 0.0161, 0.6239], ["O", 0.4912, 0.9331, 0.727], ["N", 0.8445, 0.5505, 0.723], ["O", 0.2426, 0.879, 0.7794], ["O", 0.6521, 0.3369, 0.9639], ["Sr", 0.7548, 0.7083, 0.8205], ["O", 0.0202, 0.1961, 0.6738], ["O", 0.3664, 0.6521, 0.9645], ["O", 0.8213, 0.6714, 0.6239], ["O", 0.6874, 0.3391, 0.9127], ["O", 0.5222, 0.6992, 0.6755], ["O", 0.491, 0.0555, 0.9096], ["O", 0.1531, 0.6834, 0.7361], ["O", 0.3521, 0.1799, 0.6255], ["O", 0.1527, 0.3139, 0.9583], ["O", 0.759, 0.0062, 0.7337], ["O", 0.8487, 0.2841, 0.8418], ["Zr", 0.7409, 0.3434, 0.8235], ["O", 0.8584, 0.3902, 0.676], ["Zr", 0.51, 0.2999, 0.7613], ["Zr", 0.8678, 0.5858, 0.767], ["N", 0.7215, 0.0328, 0.6811], ["O", 0.6178, 0.2165, 0.7878], ["O", 0.7567, 0.5073, 0.8482], ["O", 0.5051, 0.6018, 0.7986], ["N", 0.4142, 0.4, 0.7387], ["Zr", 0.8464, 0.5184, 0.643], ["Sr", 0.4715, 0.233, 0.8821], ["Sr", 0.1569, 0.9908, 0.6539], ["O", 0.6756, 0.8321, 0.9633], ["O", 0.8379, 0.8409, 0.672], ["O", 0.9344, 0.8183, 0.8578], ["N", 0.0467, 0.0248, 0.7913], ["N", 0.6013, 0.2202, 0.7316], ["N", 0.2291, 0.63, 0.7922], ["Zr", 0.6386, 0.1794, 0.9391], ["O", 0.1789, 0.8452, 0.9609], ["N", 0.1869, 0.5437, 0.6794], ["Zr", 0.0385, 0.5574, 0.7063], ["O", 0.517, 0.5179, 0.625], ["Zr", 0.8, 0.8266, 0.9306], ["Zr", 0.8854, 0.9806, 0.7645], ["Zr", 0.8556, 0.0272, 0.6474], ["N", 0.4216, 0.6649, 0.7333], ["N", 0.6616, 0.5005, 0.7743], ["O", 0.4919, 0.9892, 0.9619], ["O", 0.6859, 0.7219, 0.721]]}, "structure_after_r2scan": {"lattice_angstrom": [[9.567, 5.524, 0.0], [-9.567, 5.524, 0.0], [0.0, 0.0, 47.939]], "sites_fractional": [["Ga", 0.0088, 0.5064, 0.5867], ["Ga", 0.1663, 0.8327, 0.5856], ["Ga", 0.0036, 0.0047, 0.5858], ["Ga", 0.1725, 0.3385, 0.5848], ["Ga", 0.3373, 0.6722, 0.5859], ["Ga", 0.3366, 0.1719, 0.5866], ["Ga", 0.5037, 0.5053, 0.5855], ["Ga", 0.6745, 0.8419, 0.5859], ["Ga", 0.501, 0.0011, 0.5758], ["Ga", 0.669, 0.3395, 0.5873], ["Ga", 0.8357, 0.6713, 0.5846], ["Ga", 0.8446, 0.1746, 0.5873], ["N", 0.1719, 0.6715, 0.5714], ["N", 0.3334, 0.0034, 0.572], ["N", 0.172, 0.1706, 0.5721], ["N", 0.3395, 0.5074, 0.5721], ["N", 0.5049, 0.8357, 0.5709], ["N", 0.502, 0.3373, 0.5722], ["N", 0.6691, 0.6714, 0.5718], ["N", 0.839, 0.0072, 0.5714], ["N", 0.6708, 0.171, 0.5729], ["N", 0.838, 0.5035, 0.5724], ["N", 0.0028, 0.8371, 0.572], ["N", 0.0058, 0.3399, 0.5715], ["Ga", 0.1667, 0.6665, 0.5314], ["Ga", 0.3302, 0.0005, 0.5305], ["Ga", 0.167, 0.1672, 0.5316], ["Ga", 0.3342, 0.5009, 0.5315], ["Ga", 0.5006, 0.8305, 0.5302], ["Ga", 0.5003, 0.3341, 0.5317], ["Ga", 0.6669, 0.6671, 0.5314], ["Ga", 0.8344, 0.0013, 0.5315], ["Ga", 0.6708, 0.1706, 0.531], ["Ga", 0.8347, 0.5008, 0.5319], ["Ga", 0.9998, 0.8339, 0.5315], ["Ga", 0.0009, 0.3346, 0.5315], ["N", 0.0, 0.5, 0.5177], ["N", 0.1667, 0.8333, 0.5177], ["N", 0.0, 0.0, 0.5177], ["N", 0.1667, 0.3333, 0.5177], ["N", 0.3333, 0.6667, 0.5177], ["N", 0.3333, 0.1667, 0.5177], ["N", 0.5, 0.5, 0.5177], ["N", 0.6667, 0.8333, 0.5177], ["N", 0.5, 0.0, 0.5177], ["N", 0.6667, 0.3333, 0.5177], ["N", 0.8333, 0.6667, 0.5177], ["N", 0.8333, 0.1667, 0.5177], ["Ga", 0.0, 0.5, 0.4769], ["Ga", 0.1667, 0.8333, 0.4769], ["Ga", 0.0, 0.0, 0.4769], ["Ga", 0.1667, 0.3333, 0.4769], ["Ga", 0.3333, 0.6667, 0.4769], ["Ga", 0.3333, 0.1667, 0.4769], ["Ga", 0.5, 0.5, 0.4769], ["Ga", 0.6667, 0.8333, 0.4769], ["Ga", 0.5, 0.0, 0.4769], ["Ga", 0.6667, 0.3333, 0.4769], ["Ga", 0.8333, 0.6667, 0.4769], ["Ga", 0.8333, 0.1667, 0.4769], ["N", 0.1667, 0.6667, 0.4636], ["N", 0.3333, 1.0, 0.4636], ["N", 0.1667, 0.1667, 0.4636], ["N", 0.3333, 0.5, 0.4636], ["N", 0.5, 0.8333, 0.4636], ["N", 0.5, 0.3333, 0.4636], ["N", 0.6667, 0.6667, 0.4636], ["N", 0.8333, 1.0, 0.4636], ["N", 0.6667, 0.1667, 0.4636], ["N", 0.8333, 0.5, 0.4636], ["N", 0.0, 0.8333, 0.4636], ["N", 1.0, 0.3333, 0.4636], ["Ga", 0.1667, 0.6667, 0.4227], ["Ga", 0.3333, 1.0, 0.4227], ["Ga", 0.1667, 0.1667, 0.4227], ["Ga", 0.3333, 0.5, 0.4227], ["Ga", 0.5, 0.8333, 0.4227], ["Ga", 0.5, 0.3333, 0.4227], ["Ga", 0.6667, 0.6667, 0.4227], ["Ga", 0.8333, 1.0, 0.4227], ["Ga", 0.6667, 0.1667, 0.4227], ["Ga", 0.8333, 0.5, 0.4227], ["Ga", 0.0, 0.8333, 0.4227], ["Ga", 1.0, 0.3333, 0.4227], ["N", 0.0, 0.5, 0.4094], ["N", 0.1667, 0.8333, 0.4094], ["N", 0.0, 0.0, 0.4094], ["N", 0.1667, 0.3333, 0.4094], ["N", 0.3333, 0.6667, 0.4094], ["N", 0.3333, 0.1667, 0.4094], ["N", 0.5, 0.5, 0.4094], ["N", 0.6667, 0.8333, 0.4094], ["N", 0.5, 0.0, 0.4094], ["N", 0.6667, 0.3333, 0.4094], ["N", 0.8333, 0.6667, 0.4094], ["N", 0.8333, 0.1667, 0.4094], ["Ga", 0.0, 0.5, 0.3686], ["Ga", 0.1667, 0.8333, 0.3686], ["Ga", 0.0, 0.0, 0.3686], ["Ga", 0.1667, 0.3333, 0.3686], ["Ga", 0.3333, 0.6667, 0.3686], ["Ga", 0.3333, 0.1667, 0.3686], ["Ga", 0.5, 0.5, 0.3686], ["Ga", 0.6667, 0.8333, 0.3686], ["Ga", 0.5, 0.0, 0.3686], ["Ga", 0.6667, 0.3333, 0.3686], ["Ga", 0.8333, 0.6667, 0.3686], ["Ga", 0.8333, 0.1667, 0.3686], ["N", 0.1667, 0.6667, 0.3552], ["N", 0.3333, 1.0, 0.3552], ["N", 0.1667, 0.1667, 0.3552], ["N", 0.3333, 0.5, 0.3552], ["N", 0.5, 0.8333, 0.3552], ["N", 0.5, 0.3333, 0.3552], ["N", 0.6667, 0.6667, 0.3552], ["N", 0.8333, 1.0, 0.3552], ["N", 0.6667, 0.1667, 0.3552], ["N", 0.8333, 0.5, 0.3552], ["N", 0.0, 0.8333, 0.3552], ["N", 1.0, 0.3333, 0.3552], ["H", 0.3333, 1.0, 0.3339], ["H", 0.1667, 0.1667, 0.3339], ["H", 0.3333, 0.5, 0.3339], ["H", 0.5, 0.8333, 0.3339], ["H", 0.6667, 0.6667, 0.3339], ["H", 0.6667, 0.1667, 0.3339], ["H", 0.8333, 0.5, 0.3339], ["H", 0.0, 0.8333, 0.3339], ["H", 1.0, 0.3333, 0.3339], ["Ga", 0.9917, 0.4971, 0.9995], ["Ga", 0.1625, 0.8271, 0.998], ["Ga", 0.9904, 0.9866, 0.0003], ["Ga", 0.1594, 0.326, 0.9964], ["Ga", 0.3336, 0.6609, 0.0009], ["Ga", 0.3289, 0.1611, 0.0065], ["Ga", 0.4963, 0.5004, 0.0063], ["Ga", 0.6678, 0.8327, 0.0007], ["Ga", 0.4981, 0.9943, 0.0002], ["Ga", 0.6662, 0.3306, 0.0009], ["Ga", 0.8287, 0.6617, 0.9985], ["Ga", 0.8276, 0.1636, 0.996], ["N", 0.1654, 0.6622, 0.0126], ["N", 0.3311, 0.9956, 0.0134], ["N", 0.1605, 0.1602, 0.0124], ["N", 0.3242, 0.4881, 0.014], ["N", 0.4989, 0.8298, 0.0141], ["N", 0.4961, 0.3311, 0.0136], ["N", 0.6643, 0.664, 0.0143], ["N", 0.8326, 0.002, 0.0132], ["N", 0.6632, 0.1625, 0.0134], ["N", 0.8276, 0.4977, 0.0143], ["N", 0.9967, 0.8248, 0.0135], ["N", 0.9959, 0.3292, 0.0115], ["Ga", 0.1659, 0.6659, 0.0534], ["Ga", 0.333, 0.9971, 0.0546], ["Ga", 0.1637, 0.1664, 0.0542], ["Ga", 0.3301, 0.4983, 0.0547], ["Ga", 0.5002, 0.8332, 0.0543], ["Ga", 0.5013, 0.3334, 0.0554], ["Ga", 0.6687, 0.6683, 0.0549], ["Ga", 0.8332, 0.0017, 0.0536], ["Ga", 0.6673, 0.1657, 0.0537], ["Ga", 0.8335, 0.5008, 0.0542], ["Ga", 0.9997, 0.8317, 0.0537], ["Ga", 0.9985, 0.3323, 0.0526], ["N", 0.0, 0.5, 0.0675], ["N", 0.1667, 0.8333, 0.0675], ["N", 0.0, 0.0, 0.0675], ["N", 0.1667, 0.3333, 0.0675], ["N", 0.3333, 0.6667, 0.0675], ["N", 0.3333, 0.1667, 0.0675], ["N", 0.5, 0.5, 0.0675], ["N", 0.6667, 0.8333, 0.0675], ["N", 0.5, 0.0, 0.0675], ["N", 0.6667, 0.3333, 0.0675], ["N", 0.8333, 0.6667, 0.0675], ["N", 0.8333, 0.1667, 0.0675], ["Ga", 0.0, 0.5, 0.1084], ["Ga", 0.1667, 0.8333, 0.1084], ["Ga", 0.0, 0.0, 0.1084], ["Ga", 0.1667, 0.3333, 0.1084], ["Ga", 0.3333, 0.6667, 0.1084], ["Ga", 0.3333, 0.1667, 0.1084], ["Ga", 0.5, 0.5, 0.1084], ["Ga", 0.6667, 0.8333, 0.1084], ["Ga", 0.5, 0.0, 0.1084], ["Ga", 0.6667, 0.3333, 0.1084], ["Ga", 0.8333, 0.6667, 0.1084], ["Ga", 0.8333, 0.1667, 0.1084], ["N", 0.1667, 0.6667, 0.1217], ["N", 0.3333, 1.0, 0.1217], ["N", 0.1667, 0.1667, 0.1217], ["N", 0.3333, 0.5, 0.1217], ["N", 0.5, 0.8333, 0.1217], ["N", 0.5, 0.3333, 0.1217], ["N", 0.6667, 0.6667, 0.1217], ["N", 0.8333, 1.0, 0.1217], ["N", 0.6667, 0.1667, 0.1217], ["N", 0.8333, 0.5, 0.1217], ["N", 0.0, 0.8333, 0.1217], ["N", 1.0, 0.3333, 0.1217], ["Ga", 0.1667, 0.6667, 0.1625], ["Ga", 0.3333, 1.0, 0.1625], ["Ga", 0.1667, 0.1667, 0.1625], ["Ga", 0.3333, 0.5, 0.1625], ["Ga", 0.5, 0.8333, 0.1625], ["Ga", 0.5, 0.3333, 0.1625], ["Ga", 0.6667, 0.6667, 0.1625], ["Ga", 0.8333, 1.0, 0.1625], ["Ga", 0.6667, 0.1667, 0.1625], ["Ga", 0.8333, 0.5, 0.1625], ["Ga", 0.0, 0.8333, 0.1625], ["Ga", 1.0, 0.3333, 0.1625], ["N", 0.0, 0.5, 0.1759], ["N", 0.1667, 0.8333, 0.1759], ["N", 0.0, 0.0, 0.1759], ["N", 0.1667, 0.3333, 0.1759], ["N", 0.3333, 0.6667, 0.1759], ["N", 0.3333, 0.1667, 0.1759], ["N", 0.5, 0.5, 0.1759], ["N", 0.6667, 0.8333, 0.1759], ["N", 0.5, 0.0, 0.1759], ["N", 0.6667, 0.3333, 0.1759], ["N", 0.8333, 0.6667, 0.1759], ["N", 0.8333, 0.1667, 0.1759], ["Ga", 0.0, 0.5, 0.2167], ["Ga", 0.1667, 0.8333, 0.2167], ["Ga", 0.0, 0.0, 0.2167], ["Ga", 0.1667, 0.3333, 0.2167], ["Ga", 0.3333, 0.6667, 0.2167], ["Ga", 0.3333, 0.1667, 0.2167], ["Ga", 0.5, 0.5, 0.2167], ["Ga", 0.6667, 0.8333, 0.2167], ["Ga", 0.5, 0.0, 0.2167], ["Ga", 0.6667, 0.3333, 0.2167], ["Ga", 0.8333, 0.6667, 0.2167], ["Ga", 0.8333, 0.1667, 0.2167], ["N", 0.1667, 0.6667, 0.2301], ["N", 0.3333, 1.0, 0.2301], ["N", 0.1667, 0.1667, 0.2301], ["N", 0.3333, 0.5, 0.2301], ["N", 0.5, 0.8333, 0.2301], ["N", 0.5, 0.3333, 0.2301], ["N", 0.6667, 0.6667, 0.2301], ["N", 0.8333, 1.0, 0.2301], ["N", 0.6667, 0.1667, 0.2301], ["N", 0.8333, 0.5, 0.2301], ["N", 0.0, 0.8333, 0.2301], ["N", 1.0, 0.3333, 0.2301], ["H", 0.3333, 1.0, 0.2513], ["H", 0.1667, 0.1667, 0.2513], ["H", 0.3333, 0.5, 0.2513], ["H", 0.5, 0.8333, 0.2513], ["H", 0.6667, 0.6667, 0.2513], ["H", 0.6667, 0.1667, 0.2513], ["H", 0.8333, 0.5, 0.2513], ["H", 0.0, 0.8333, 0.2513], ["H", 1.0, 0.3333, 0.2513], ["Zr", 0.1581, 0.9596, 0.7612], ["N", 0.6844, 0.8529, 0.6248], ["O", 0.3363, 0.59, 0.8559], ["Zr", 0.6548, 0.0748, 0.7609], ["N", 0.3524, 0.1529, 0.7883], ["O", 0.1241, 0.8184, 0.8942], ["O", 0.0175, 0.6838, 0.677], ["O", 0.3099, 0.878, 0.8352], ["Sr", 0.1547, 0.5293, 0.9345], ["O", 0.3448, 0.3496, 0.6807], ["Zr", 0.8216, 0.5069, 0.9347], ["N", 0.3329, 0.7593, 0.9165], ["Zr", 0.097, 0.1142, 0.9368], ["O", 0.9773, 0.9591, 0.9627], ["Sr", 0.5992, 0.0873, 0.6428], ["O", 0.9648, 0.5044, 0.9624], ["Sr", 0.0743, 0.3943, 0.8596], ["O", 0.894, 0.4367, 0.7897], ["N", 0.951, 0.996, 0.9078], ["Zr", 0.4341, 0.0449, 0.7055], ["O", 0.3471, 0.7108, 0.6231], ["N", 0.5088, 0.921, 0.7839], ["O", 0.964, 0.5214, 0.9057], ["O", 0.3467, 0.9055, 0.6717], ["N", 0.0245, 0.523, 0.6264], ["O", 0.8143, 0.6562, 0.9087], ["Zr", 0.2597, 0.2339, 0.718], ["O", 0.522, 0.2098, 0.677], ["N", 0.2399, 0.0869, 0.9166], ["N", 0.2795, 0.0619, 0.7235], ["O", 0.2201, 0.1163, 0.8545], ["O", 0.1695, 0.8334, 0.6236], ["Zr", 0.3367, 0.541, 0.8169], ["Zr", 0.5709, 0.6071, 0.7571], ["Zr", 0.343, 0.7532, 0.7594], ["O", 0.9446, 0.349, 0.7248], ["O", 0.9816, 0.7208, 0.7963], ["O", 0.6276, 0.7995, 0.9115], ["Sr", 0.444, 0.8263, 0.8704], ["N", 0.859, 0.1872, 0.6263], ["Zr", 0.9113, 0.1671, 0.7089], ["O", 0.7346, 0.792, 0.7751], ["O", 0.6798, 0.5022, 0.6727], ["O", 0.7992, 0.6509, 0.9612], ["Zr", 0.6139, 0.8507, 0.7063], ["Zr", 0.7074, 0.364, 0.7016], ["O", 0.8366, 0.1175, 0.7791], ["Zr", 0.9297, 0.6287, 0.8733], ["Zr", 0.2186, 0.717, 0.6493], ["Zr", 0.3612, 0.538, 0.6959], ["O", 0.1827, 0.3566, 0.6224], ["N", 0.9724, 0.8437, 0.7395], ["Zr", 0.4368, 0.0336, 0.8074], ["Sr", 0.0441, 0.3464, 0.7744], ["O", 0.0601, 0.6001, 0.8482], ["N", 0.6648, 0.3449, 0.6264], ["Zr", 0.2746, 0.9079, 0.9245], ["Zr", 0.4961, 0.8057, 0.9404], ["Zr", 0.0442, 0.3569, 0.6459], ["Zr", 0.6693, 0.6929, 0.646], ["O", 0.7958, 0.1618, 0.9583], ["Zr", 0.4921, 0.3389, 0.648], ["Zr", 0.8711, 0.731, 0.7062], ["Zr", 0.2064, 0.1656, 0.814], ["Zr", 0.084, 0.9669, 0.8805], ["N", 0.0612, 0.1623, 0.7334], ["N", 0.1893, 0.3378, 0.8161], ["Zr", 0.1486, 0.7187, 0.8141], ["O", 0.5515, 0.1682, 0.8396], ["O", 0.0062, 0.0096, 0.6236], ["O", 0.4896, 0.921, 0.7269], ["N", 0.8457, 0.5419, 0.7222], ["O", 0.2533, 0.8693, 0.7799], ["O", 0.6495, 0.3265, 0.9633], ["Sr", 0.7624, 0.696, 0.8186], ["O", 0.0157, 0.1874, 0.6728], ["O", 0.3682, 0.6396, 0.9647], ["O", 0.8194, 0.6619, 0.6234], ["O", 0.6888, 0.3296, 0.9121], ["O", 0.5198, 0.6875, 0.6752], ["O", 0.4909, 0.0465, 0.9096], ["O", 0.1468, 0.6657, 0.7381], ["O", 0.3521, 0.1751, 0.6254], ["O", 0.1534, 0.3049, 0.9583], ["O", 0.7611, 0.9967, 0.7328], ["O", 0.8562, 0.2695, 0.8416], ["Zr", 0.7472, 0.3291, 0.8235], ["O", 0.8591, 0.3806, 0.6754], ["Zr", 0.5192, 0.2934, 0.7622], ["Zr", 0.8775, 0.5749, 0.7663], ["N", 0.7173, 0.0198, 0.6802], ["O", 0.6254, 0.2059, 0.7879], ["O", 0.7652, 0.4962, 0.8476], ["O", 0.5133, 0.5924, 0.7982], ["N", 0.422, 0.3883, 0.7396], ["Zr", 0.8458, 0.5108, 0.6433], ["Sr", 0.4706, 0.2218, 0.8809], ["Sr", 0.1534, 0.986, 0.6551], ["O", 0.6786, 0.8288, 0.9634], ["O", 0.8402, 0.8328, 0.6712], ["O", 0.9407, 0.8044, 0.8566], ["N", 0.054, 0.0183, 0.7901], ["N", 0.6018, 0.2089, 0.7316], ["N", 0.2366, 0.619, 0.7929], ["Zr", 0.6404, 0.1709, 0.9381], ["O", 0.1805, 0.8392, 0.9609], ["N", 0.1855, 0.5358, 0.6787], ["Zr", 0.0389, 0.5487, 0.7065], ["O", 0.5163, 0.5099, 0.6249], ["Zr", 0.8003, 0.815, 0.9304], ["Zr", 0.8912, 0.9743, 0.7637], ["Zr", 0.8532, 0.0198, 0.6471], ["N", 0.4232, 0.6523, 0.7329], ["N", 0.6725, 0.4943, 0.774], ["O", 0.4948, 0.9816, 0.9617], ["O", 0.6877, 0.7131, 0.7202]]}, "definitions": "The barrier for holes is the channel's valence edge less the insulator's, and that for electrons is the insulator's conduction edge less the channel's. By our own rule, the glass's valence edge passes over one filled level for every 20 anions, which in oxides usually puts it 0.2 to 0.7 eV under the highest, and with nitrogen can put it further. Its conduction edge passes over up to as many empty levels that are spread over fewer than ten atoms.", "run_times": ["r²SCAN and HSE06 on the channel's crystal (4 atoms): 11 s on 16 vCPUs (Intel Xeon).", "melt, quench and vibrations of the glass with PET-MAD, 6 runs (103 atoms): 881 to 2,133 s each on 4 vCPUs (AMD EPYC, Intel Xeon).", "r²SCAN relaxation of the glass in the DFT code, 6 runs (103 atoms): 178 to 1,825 s each on 16 vCPUs (AMD EPYC).", "levels of the glass in the DFT code, once with HSE06 and twice with dielectric-dependent PBE0, 6 runs (103 atoms): 225 to 472 s each on 16 vCPUs (AMD EPYC, Intel Xeon).", "melt and quench of the insulator on the channel with PET-MAD, 10 runs (284 atoms): 1,249 to 4,501 s each on 16 vCPUs (AMD EPYC).", "r²SCAN relaxation of the stack in the DFT code, 10 runs (374 atoms): 366 to 1,311 s each on 16 vCPUs (AMD EPYC, Intel Xeon)."]}